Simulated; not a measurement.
{"formula": "Fe15GaAl4", "space_group": "P4/mmm", "property": "orbital make-up of the electronic states", "method": {"name": "r²SCAN, with Löwdin's projections of the states", "program": "our DFT code", "known_error": "In our tests on 61 crystals, our DFT code and VASP agreed within 0.05 eV on a centre and 1 point on a share nine times in ten, but another choice of orbitals often changes a share by 10 to 60% of itself, and typically moves a centre by 0.1 eV, or by 0.3 for an early metal's d and 0.7 for a metal's p."}, "notes": ["Our DFT code projects the states on free atoms' orbitals, made orthogonal by Löwdin's method, and our own script averages over energy, so counts and shares are approximate.", "A shell's centre is the mean energy of the middle 80% of its filled states, over all its element's atoms, and its marks are the means around their 10% and 90% points. Its count includes its share of the bonds, so a formally empty shell has one too.", "Energies are from the Fermi level, and states are counted down to −12 eV, or −17 for Ga 4s, Ga 4p and Al 3p. A shell may have gaps between its marks, so its centre is a mean and needn't be a level. Weight in a distant band can pull a mark far out, and the centre too.", "Densities of states are of both spins, and are converged to about 5%, except beside narrow peaks and in dips. Those at the Fermi level are averaged over about 0.1 eV, so beside a steep edge they take in its tail.", "The rest of the states lies in shells that aren't named, such as most elements' outer s, or in no orbital, as between the atoms. Most metals' empty p shells aren't projected on, so their neighbours' counts and shares take in part of that weight.", "The remaining notes are on the crystal's structure and ground state.", "r²SCAN puts the magnetic metals Cr, Fe and Co too low in energy beside many of their compounds, so one that has been made can seem unstable, most of all where that element is among its competing phases.", "r²SCAN can give a metal moments that are too large, or that the real one lacks, and can choose the wrong order."], "structure": {"cell": {"a": 3.661, "c": 18.03}, "sites": [["Fe", "1a", 0, 0, 0], ["Fe", "2e", 0, 0.5, 0.5], ["Fe", "2g", 0, 0, 0.1999], ["Fe", "2g", 0, 0, 0.4], ["Fe", "4i", 0, 0.5, 0.1001], ["Fe", "4i", 0, 0.5, 0.3], ["Ga", "1c", 0.5, 0.5, 0], ["Al", "2h", 0.5, 0.5, 0.2002], ["Al", "2h", 0.5, 0.5, 0.4]], "relaxed_in": "r²SCAN", "starting_structure": "a calculated one from the Alexandria database"}, "values": {"filled_shells": {"Fe 3d": {"electrons_per_atom": 6.8, "centre_eV": -2.64, "lower_mark_eV": -4.6, "upper_mark_eV": -0.9}, "Ga 4s": {"electrons_per_atom": 1.3, "centre_eV": -7.54, "lower_mark_eV": -9.8, "upper_mark_eV": -2.5}, "Ga 4p": {"electrons_per_atom": 2.7, "centre_eV": -4.02, "lower_mark_eV": -7.0, "upper_mark_eV": -1.3}, "Al 3p": {"electrons_per_atom": 2.6, "centre_eV": -3.95, "lower_mark_eV": -6.9, "upper_mark_eV": -1.2}}, "states_at_the_fermi_level_per_eV_per_atom": 0.39, "mean_states_per_eV_per_atom_in_ranges_from_the_fermi_level": {"−1.5 to 0 eV": 0.83, "−0.3 to 0 eV": 0.43, "0 to 0.3 eV": 0.34, "0 to 1.5 eV": 0.73}, "shares_at_the_fermi_level_percent": {"Fe 3d": 73, "Al 3p": 14, "Ga 4p": 3, "the rest": 10}, "states_at_the_fermi_level_per_eV_per_atom_of_its_element": {"Fe 3d": 0.37, "Ga 4s": 0.023, "Ga 4p": 0.27, "Al 3p": 0.27}}, "ground_state": {"method": "r²SCAN", "program": "our DFT code", "energy_above_hull_meV_per_atom": 10, "magnetic_order": "ferromagnetic"}, "notes_on_the_results": {"notes": ["Within 1.5 eV of the Fermi level the density of states, per eV and atom and averaged over about 0.1 eV, is highest (1.27) at +1.30 eV. Within 1.5 eV of the Fermi level it is lowest (0.33) at +0.15 eV."]}, "run_times": {"this_property": ["Our DFT code, r²SCAN single point with density of states (20 atoms, 300 k-points, 1,296-point k-mesh for the density of states, spin-polarised): 1.8 min on 16 vCPUs (AMD EPYC)."]}}